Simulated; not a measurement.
{"subject": "A step of wet etching: the Si–Si bond of Si(OH)₃–Si(OH)₃, attacked in water by HF₂⁻, with 3 further water molecules", "context": "The cluster is a free molecule that stands for one site of silicon, with no lattice to hold it. The etchant is met in buffered and dilute HF. Clusters and etchants are crossed systematically, so this needn't be a workable etch, and one step's rate isn't a film's etch rate.", "cluster_smiles": "O[Si:1](O)(O)[Si:2](O)(O)O", "etchant_smiles": "[F-:3].F", "numbered_atoms": "1 is the centre, 2 leaves it, and 3 or an atom like it attacks. Protons on N, O, S and halogens are free to move, so the names are of the starting forms.", "total_charge": -1, "method": {"search": "A learned potential (OrbMol-v2), with a correction for the solvent that we fitted to DFT, searched at random for the complexes, intermediates and saddles, with protons passing directly or by way of the other molecules. It kept only paths on which the named etchant breaks the named bond, though a water may bind the centre too, and which leave the cluster's other bonds whole. So an attack by another of the molecules, on another bond or on a capping group may be faster. Most of that search ran on a quicker network that we taught to copy the potential, which then refined the lowest. All structures are closed shells, so no path by way of radicals, or of the solid's own electrons and holes, was searched.", "structures_and_vibrations": "B3LYP-D4 in PySCF, in a C-PCM continuum of water with SMD's radii (but at least 2 Å for metals), then converged the lowest candidates, followed each saddle downhill to both its ends by relaxations in short steps, and gave the vibrations, by differences of its forces. Its basis is def2-SVP on H to F, and def2-TZVP on heavier atoms without the main groups' f functions, with diffuse functions on N, chalcogens and halogens. Every structure, vibration and energy here is from DFT or beyond. ", "energies": "Final energies are single points by PySCF, in the def2-TZVPD basis with density fitting, in SMD's continuum of water at 25 °C, with SMD18's radii for Br and I and at least 2 Å for each metal. Elements past Kr have def2's scalar-relativistic core potentials, and there is no other relativity, no spin–orbit coupling and no counterpoise correction. The second continuum is C-PCM, with 1.2 times the van der Waals radii (1.32 Å for H, and at least 2.4 Å for metals) and no surface tensions. The values in a vacuum are on the same structures. There most ions with two or more negative charges don't bind their last electrons, which only the basis holds in. CCSD(T) is a composite estimate of its basis limit in a vacuum, with ωB97M-V's solvation energy added: Hartree–Fock in quadruple zeta, MP2's correlation extrapolated from triple and quadruple zeta (both by PySCF), and Psi4's DLPNO-CCSD(T) less its local MP2 in triple zeta, with its normal cut-offs, but for a tight one on pairs and looser ones on triples. The bases are jun-cc-pV(n+d)Z for H, B to F and Al to Cl, cc-pwCVnZ for the d block, and aug-cc-pwCVnZ less its highest diffuse shell for the heavier p block, with core potentials from Cu on. The d block's outer cores and the heavier p block's d shells are correlated, and other cores are frozen. On 14 small reactions of ours, the local approximation was 0.014 eV (0.6% of their mean size) from canonical CCSD(T) on average, and at most 0.04 eV (3%), and bound every complex a little too weakly.", "charges_and_bond_orders": "Charges, Wiberg's bond orders (both in intrinsic atomic orbitals) and frontier levels are ωB97M-V's in SMD. Atoms are numbered by their lines in that point's own structure, and angles are in degrees.", "free_energies": "A free energy adds to each method's energy the zero-point and thermal terms of a rigid rotor and harmonic oscillator, with Grimme's free-rotor entropy for soft modes, at 1 mol/L. Each state is the lowest arrangement that was found for it, with no symmetry number or entropy of conformers, so values are for one bond. Changes of conformer and of hydrogen bonds, the moves of protons away from an intermediate's centre or within the reactants' and products' complexes, and a metal's uptake of water are all taken to be fast.", "barriers_and_rates": "The barrier is the largest rise in free energy along the path, from the separate reactants, their complex, or any intermediate that is reached before that rise's top. B3LYP-D4, with estimated thermal terms, judges which minima off the path are so reached. But where such a minimum seemed deep enough to raise the barrier, and its way in lay within about 30 kJ/mol of that top, ωB97M-V at 25 °C settles it for all methods. Every method's barrier is along the path that is lowest by ωB97M-V, which needn't be its own lowest. Rates are Eyring's, with no tunnelling or recrossing. The continuum is that of pure water at 25 °C at every temperature, which is a rough stand-in for a hot or concentrated bath, and its own entropy is counted in the energy. Bringing molecules together costs a gas's entropy here, so a barrier from the separate reactants probably grows too fast with temperature, by roughly 15 kJ/mol in 100 K, and these rates give no reliable activation energy."}, "known_errors": "These calculations missed their check against measurements, in every method. On 31 measured rates of molecules in water, ωB97M-V's barriers are 13 kJ/mol (17%) off on average, which is over a hundredfold in rate. It orders 49 of 53 clearly different pairs of molecules' rates rightly, but its differences are about as far off as the measured ones are large. Against 19 etch rates of Si, Ge and their compounds, each taken as one site's barrier, it's 27 kJ/mol (30%) off, and orders only 16 of 21 clear pairs rightly, so it doesn't predict selectivities. Its 22 activation energies are 30 kJ/mol (51%) too low on average. No molecule tested an oxidation, fluoride's attack on Si, or any bond of Si or Ge but Si–O, and nothing tested HfO₂, ZrO₂, a low-k film or any III–V compound but AlN. For Si–Si and Si–H bonds, ωB97M-V's barriers are 4 kJ/mol (5%) off on average against five etch rates of silicon, in baths with no oxidant. In our own tests, three new searches in place of the one, with an earlier and less thorough way of following them up, moved 102 barriers by 4 kJ/mol (6%) on average, 13 of them by over 10, and by at most 26. Converging and vibrating the structures again in a triple-zeta basis on every atom moved 21 smaller cases' barriers by 1.2 kJ/mol (1.4%) on average, and by at most 4. The forces leave out the grid's response. Adding it, on a finer grid, moved 34 structures' free energies by 0.3 kJ/mol on average (0.4% of a typical barrier), and by at most 3.", "separate_reactants": {"about": "The zero of every level is the cluster alone at 1 mol/L, and the etchant together with its waters at 1 mol/L, each in the continuum. The etchant's waters are arranged as in a further search, for forms with fewer hydrogen bonds, whose softer vibrations lower the free energy. ", "cluster": {"centre": "Si2", "centre's_charge": 1.48, "centre's_neighbours": [{"atoms": "Si2–Si5", "group": "Si(O)(O)(O), which leaves", "length_ang": 2.336, "bond_order": 0.81, "charge": 1.48}, {"atoms": "Si2–O1", "group": "OH", "length_ang": 1.647, "bond_order": 0.73, "charge": -0.92, "hydrogen_bonds_accepted": 0, "angle_from_the_leaving_atom": 113}, {"atoms": "Si2–O3", "group": "OH", "length_ang": 1.648, "bond_order": 0.73, "charge": -0.92, "hydrogen_bonds_accepted": 0, "angle_from_the_leaving_atom": 114}, {"atoms": "Si2–O4", "group": "OH", "length_ang": 1.647, "bond_order": 0.76, "charge": -0.91, "hydrogen_bonds_accepted": 0, "angle_from_the_leaving_atom": 105}], "highest_filled_eV": -10.017, "lowest_empty_eV": 0.655, "imaginary_modes_counted_as_real_per_cm": ["21i"]}, "etchant_with_its_waters": {"molecules": "HF₂⁻ + 3 H₂O", "highest_filled_eV": -11.33, "imaginary_modes_counted_as_real_per_cm": ["52i"]}}, "mechanism": "associative: the centre takes a new group, and the bond breaks afterwards", "lowest_path_found": [{"point": "the reactants' complex", "molecules": "Si₂H₆O₆ + 2 F⁻ + H₃O⁺ + 2 H₂O", "free_energy_at_25_C_kJ_per_mol": {"PBE0-D3(BJ)": 6.4, "r²SCAN-D4": -4.9, "LC-ωPBE-D3(BJ)": 23.1, "ωB97M-V in C-PCM": 17.4}, "energy_without_thermal_terms_by_ωB97M-V_kJ_per_mol": -80.2, "centre": "Si2", "centre's_charge": 1.44, "centre's_neighbours": [{"atoms": "Si2–Si5", "group": "Si(O)(O)(O), which leaves", "length_ang": 2.36, "bond_order": 0.79, "charge": 1.46}, {"atoms": "Si2–O1", "group": "OH", "length_ang": 1.656, "bond_order": 0.72, "charge": -0.92, "hydrogen_bonds_accepted": 0, "angle_from_the_leaving_atom": 113}, {"atoms": "Si2–O3", "group": "OH", "length_ang": 1.641, "bond_order": 0.76, "charge": -0.94, "hydrogen_bonds_accepted": 0, "angle_from_the_leaving_atom": 114}, {"atoms": "Si2–O4", "group": "OH", "length_ang": 1.655, "bond_order": 0.73, "charge": -0.92, "hydrogen_bonds_accepted": 1, "angle_from_the_leaving_atom": 110}]}, {"point": "saddle 1", "what": "Between the two ends of its descents, Si2–F9 forms.", "unstable_mode_per_cm": "113i", "that_mode_mostly_changes": ["Si2–F9"], "free_energy_at_25_C_kJ_per_mol": {"ωB97M-V": 37.6, "PBE0-D3(BJ)": 37.4, "r²SCAN-D4": 26.2, "LC-ωPBE-D3(BJ)": 46.1, "ωB97M-V in C-PCM": 34.3}, "energy_without_thermal_terms_by_ωB97M-V_kJ_per_mol": -51.8, "centre": "Si2", "centre's_charge": 1.42, "centre's_neighbours": [{"atoms": "Si2–Si5", "group": "Si(O)(O)(O), which leaves", "length_ang": 2.342, "bond_order": 0.8, "charge": 1.46}, {"atoms": "Si2–O1", "group": "OH", "length_ang": 1.721, "bond_order": 0.58, "charge": -0.84, "hydrogen_bonds_accepted": 1, "angle_from_the_leaving_atom": 105}, {"atoms": "Si2–O3", "group": "OH", "length_ang": 1.659, "bond_order": 0.73, "charge": -0.92, "hydrogen_bonds_accepted": 0, "angle_from_the_leaving_atom": 117}, {"atoms": "Si2–O4", "group": "OH", "length_ang": 1.656, "bond_order": 0.73, "charge": -0.92, "hydrogen_bonds_accepted": 0, "angle_from_the_leaving_atom": 118}, {"atoms": "Si2–F9", "group": "F", "length_ang": 2.314, "bond_order": 0.17, "charge": -0.67, "hydrogen_bonds_accepted": 2, "angle_from_the_leaving_atom": 81}]}, {"point": "intermediate 1", "what": "an adduct", "molecules": "Si₂H₆O₆F⁻ + HF + 3 H₂O", "free_energy_at_25_C_kJ_per_mol": {"ωB97M-V": 22.6, "PBE0-D3(BJ)": 24.0, "r²SCAN-D4": 12.1, "LC-ωPBE-D3(BJ)": 30.8, "ωB97M-V in C-PCM": 21.2}, "energy_without_thermal_terms_by_ωB97M-V_kJ_per_mol": -63.6, "centre": "Si2", "centre's_charge": 1.44, "centre's_neighbours": [{"atoms": "Si2–Si5", "group": "Si(O)(O)(O), which leaves", "length_ang": 2.35, "bond_order": 0.79, "charge": 1.44}, {"atoms": "Si2–O1", "group": "OH", "length_ang": 1.797, "bond_order": 0.48, "charge": -0.81, "hydrogen_bonds_accepted": 1, "angle_from_the_leaving_atom": 98}, {"atoms": "Si2–O3", "group": "OH", "length_ang": 1.676, "bond_order": 0.7, "charge": -0.92, "hydrogen_bonds_accepted": 0, "angle_from_the_leaving_atom": 119}, {"atoms": "Si2–O4", "group": "OH", "length_ang": 1.674, "bond_order": 0.71, "charge": -0.92, "hydrogen_bonds_accepted": 0, "angle_from_the_leaving_atom": 120}, {"atoms": "Si2–F9", "group": "F", "length_ang": 1.881, "bond_order": 0.36, "charge": -0.62, "hydrogen_bonds_accepted": 2, "angle_from_the_leaving_atom": 87}]}, {"point": "saddle 2", "what": "Between the two ends of its descents, Si2–Si5 breaks.", "unstable_mode_per_cm": "106i", "that_mode_mostly_changes": ["Si2–Si5"], "free_energy_at_25_C_kJ_per_mol": {"ωB97M-V": 75.7, "PBE0-D3(BJ)": 80.1, "r²SCAN-D4": 73.1, "LC-ωPBE-D3(BJ)": 103.6, "ωB97M-V in C-PCM": 67.5}, "energy_without_thermal_terms_by_ωB97M-V_kJ_per_mol": -15.0, "centre": "Si2", "centre's_charge": 1.85, "centre's_neighbours": [{"atoms": "Si2–Si5", "group": "Si(O)(O)(O), which leaves", "length_ang": 3.107, "bond_order": 0.28, "charge": 0.97}, {"atoms": "Si2–O1", "group": "OH", "length_ang": 1.651, "bond_order": 0.73, "charge": -0.92, "hydrogen_bonds_accepted": 0, "angle_from_the_leaving_atom": 84}, {"atoms": "Si2–O3", "group": "OH", "length_ang": 1.632, "bond_order": 0.76, "charge": -0.93, "hydrogen_bonds_accepted": 0, "angle_from_the_leaving_atom": 88}, {"atoms": "Si2–O4", "group": "OH", "length_ang": 1.655, "bond_order": 0.71, "charge": -0.9, "hydrogen_bonds_accepted": 1, "angle_from_the_leaving_atom": 77}, {"atoms": "Si2–F9", "group": "F", "length_ang": 1.641, "bond_order": 0.56, "charge": -0.62, "hydrogen_bonds_accepted": 0, "angle_from_the_leaving_atom": 173}]}, {"point": "intermediate 2", "what": "an intermediate with the bond broken and a new group on the centre", "molecules": "SiH₃O₃F + SiH₃O₃⁻ + HF + 3 H₂O", "free_energy_at_25_C_kJ_per_mol": {"ωB97M-V": 40.4, "PBE0-D3(BJ)": 43.2, "r²SCAN-D4": 35.7, "LC-ωPBE-D3(BJ)": 68.7, "ωB97M-V in C-PCM": 29.4}, "energy_without_thermal_terms_by_ωB97M-V_kJ_per_mol": -43.0, "centre": "Si2", "centre's_charge": 1.98, "centre's_neighbours": [{"atoms": "Si2–Si5", "group": "Si(O)(O)(O), which leaves", "length_ang": 4.009, "bond_order": 0, "charge": 0.94}, {"atoms": "Si2–O1", "group": "OH", "length_ang": 1.623, "bond_order": 0.78, "charge": -0.95, "hydrogen_bonds_accepted": 0, "angle_from_the_leaving_atom": 51}, {"atoms": "Si2–O3", "group": "OH", "length_ang": 1.628, "bond_order": 0.76, "charge": -0.92, "hydrogen_bonds_accepted": 1, "angle_from_the_leaving_atom": 82}, {"atoms": "Si2–O4", "group": "OH", "length_ang": 1.62, "bond_order": 0.78, "charge": -0.94, "hydrogen_bonds_accepted": 0, "angle_from_the_leaving_atom": 92}, {"atoms": "Si2–F9", "group": "F", "length_ang": 1.613, "bond_order": 0.61, "charge": -0.59, "hydrogen_bonds_accepted": 0, "angle_from_the_leaving_atom": 155}]}, {"point": "saddle 3", "what": "Between the two ends of its descents, H26 moves from O1 to Si5.", "unstable_mode_per_cm": "971i", "that_mode_mostly_changes": ["O1–H26", "Si5–H26"], "free_energy_at_25_C_kJ_per_mol": {"ωB97M-V": 46.0, "PBE0-D3(BJ)": 45.4, "r²SCAN-D4": 31.8, "LC-ωPBE-D3(BJ)": 70.0, "ωB97M-V in C-PCM": 37.2}, "energy_without_thermal_terms_by_ωB97M-V_kJ_per_mol": -26.3, "centre": "Si2", "centre's_charge": 1.96, "centre's_neighbours": [{"atoms": "Si2–Si5", "group": "Si(O)(O)(O), which leaves", "length_ang": 3.896, "bond_order": 0, "charge": 1.14}, {"atoms": "Si2–O1", "group": "OH", "length_ang": 1.601, "bond_order": 0.88, "charge": -1.03, "hydrogen_bonds_accepted": 0, "angle_from_the_leaving_atom": 47}, {"atoms": "Si2–O3", "group": "OH", "length_ang": 1.628, "bond_order": 0.77, "charge": -0.95, "hydrogen_bonds_accepted": 0, "angle_from_the_leaving_atom": 105}, {"atoms": "Si2–O4", "group": "OH", "length_ang": 1.641, "bond_order": 0.72, "charge": -0.92, "hydrogen_bonds_accepted": 1, "angle_from_the_leaving_atom": 76}, {"atoms": "Si2–F9", "group": "F", "length_ang": 1.625, "bond_order": 0.6, "charge": -0.6, "hydrogen_bonds_accepted": 0, "angle_from_the_leaving_atom": 149}], "other_changing_bonds": [{"atoms": "O1–H26", "length_ang": 1.177, "bond_order": 0.4}, {"atoms": "Si5–H26", "length_ang": 1.872, "bond_order": 0.48}]}, {"point": "the products' complex", "molecules": "SiH₃O₃F + SiH₄O₃ + F⁻ + 3 H₂O", "free_energy_at_25_C_kJ_per_mol": {"ωB97M-V": -131.9, "PBE0-D3(BJ)": -120.7, "r²SCAN-D4": -144.9, "LC-ωPBE-D3(BJ)": -110.5, "ωB97M-V in C-PCM": -145.3}, "energy_without_thermal_terms_by_ωB97M-V_kJ_per_mol": -230.7, "centre": "Si2", "centre's_charge": 1.99, "centre's_neighbours": [{"atoms": "Si2–Si5", "group": "SiH(O)(O)(O), which leaves", "length_ang": 4.015, "bond_order": 0, "charge": 1.67}, {"atoms": "Si2–O1", "group": "OH", "length_ang": 1.622, "bond_order": 0.78, "charge": -0.93, "hydrogen_bonds_accepted": 1}, {"atoms": "Si2–O3", "group": "OH", "length_ang": 1.625, "bond_order": 0.77, "charge": -0.93, "hydrogen_bonds_accepted": 1}, {"atoms": "Si2–O4", "group": "OH", "length_ang": 1.629, "bond_order": 0.77, "charge": -0.93, "hydrogen_bonds_accepted": 0}, {"atoms": "Si2–F10", "group": "F", "length_ang": 1.608, "bond_order": 0.62, "charge": -0.59, "hydrogen_bonds_accepted": 0}]}], "barrier": {"at_25_C_kJ_per_mol": {"ωB97M-V": 75.7, "PBE0-D3(BJ)": 80.1, "r²SCAN-D4": 78.0, "LC-ωPBE-D3(BJ)": 103.6, "ωB97M-V in C-PCM": 67.5}, "range_over_the_methods_kJ_per_mol": 36.1, "that_range_as_percent_of_ωB97M-V's_barrier": 48, "by_ωB97M-V_it_runs": "from the separate reactants to saddle 2", "its_parts_by_ωB97M-V_kJ_per_mol": {"energy_in_a_vacuum": -90.1, "the_continuum": 75.1, "zero_point_energy": 19.4, "thermal_enthalpy": -11.8, "minus_T_times_entropy": 83.1}, "the_same_rise_by_the_structures'_B3LYP-D4_kJ_per_mol": 89.3}, "rates": [{"celsius": 25, "barrier_by_ωB97M-V_kJ_per_mol": 75.7, "log10_of_the_rate_per_second_with_1_mol_per_L_of_etchant": {"ωB97M-V": -0.5, "PBE0-D3(BJ)": -1.2, "r²SCAN-D4": -0.9, "LC-ωPBE-D3(BJ)": -5.4, "ωB97M-V in C-PCM": 1.0}, "log10_of_the_dilute_rate_constant_from_the_separate_reactants_by_ωB97M-V_L_per_mol_s": -0.5}, {"celsius": 80, "barrier_by_ωB97M-V_kJ_per_mol": 90.0, "log10_of_the_rate_per_second_with_1_mol_per_L_of_etchant": {"ωB97M-V": -0.5, "PBE0-D3(BJ)": -1.1, "r²SCAN-D4": -0.1, "LC-ωPBE-D3(BJ)": -4.6, "ωB97M-V in C-PCM": 0.8}}], "net_reaction": {"about": "That bond's reaction with the neutral reagent, between separate molecules in the continuum with no explicit water, each at 1 mol/L but for water, which is pure. Against eight measured equilibria, ωB97M-V's net reactions are 28 kJ/mol (109%) too favourable for the four in which HF replaces a borate's OH, and 6 (47%) off on average for the rest. Against the NBS tables (Wagman et al., J. Phys. Chem. Ref. Data 11, Suppl. 2, 1982), ωB97M-V in SMD hydrates a lone HF 14 kJ/mol (43%) too weakly, and a water 4 kJ/mol (16%) too strongly, which by itself makes the side with HF too high.", "smiles": "F + O[Si](O)(O)[Si](O)(O)O >> O[SiH](O)O + O[Si](O)(O)F", "free_energy_at_25_C_kJ_per_mol": {"ωB97M-V": -177.5, "PBE0-D3(BJ)": -157.0, "r²SCAN-D4": -174.2, "LC-ωPBE-D3(BJ)": -162.0, "CCSD(T)": -176.5, "ωB97M-V in C-PCM": -179.1}, "energy_without_thermal_terms_by_ωB97M-V_kJ_per_mol": -167.4}, "starts_in_the_search": 8310, "series": ["Si(OH)₃ bound to a substituted Si, in which what changes is the group that leaves", "Si(OH)₃–Si(OH)₃ with each etchant"], "structures_ang": {"the separate cluster": ["O 2.324 0.588 -0.226", "Si 0.877 0.021 -0.774", "O 1.326 -1.467 -1.319", "O 0.245 0.962 -1.968", "Si -0.762 -0.039 0.889", "O -2.054 -0.800 0.209", "O -1.147 1.452 1.476", "O -0.252 -0.780 2.270", "H 2.359 1.477 0.156", "H 0.657 -2.022 -1.749", "H 0.760 1.139 -2.772", "H -2.864 -0.937 0.726", "H -1.498 2.112 0.859", "H 0.029 -1.706 2.223"], "the reactants' complex": ["O -1.915 2.400 1.548", "Si -1.050 1.176 0.845", "O -1.618 -0.121 1.672", "O -1.457 1.039 -0.753", "Si 1.281 1.482 1.050", "O 2.032 0.072 1.425", "O 1.680 2.558 2.240", "O 1.877 2.195 -0.305", "F 0.600 1.231 -2.346", "F 1.656 -1.934 -0.146", "O -1.800 -1.634 -1.628", "O 0.704 -1.212 -2.272", "O -0.720 -2.519 0.779", "H -1.765 3.302 1.226", "H -1.294 -1.020 1.406", "H -0.730 1.182 -1.421", "H 1.901 -0.716 0.823", "H 1.567 2.280 3.161", "H 1.470 1.880 -1.159", "H 1.167 -1.504 -1.377", "H -1.911 -0.702 -1.338", "H -1.598 -2.110 -0.791", "H -0.275 -1.444 -2.135", "H 0.721 -0.168 -2.327", "H -0.747 -3.315 1.329", "H 0.225 -2.397 0.494"], "saddle 1": ["O 2.275 -1.176 0.362", "Si 0.619 -1.157 -0.107", "O 0.194 -2.629 0.529", "O 0.950 -1.084 -1.729", "Si -0.273 0.754 0.912", "O -0.734 1.860 -0.222", "O -1.474 0.380 1.974", "O 0.822 1.518 1.873", "F -1.539 -1.302 -0.928", "F 3.942 0.332 -0.542", "O -2.171 0.811 -2.286", "O -3.371 -1.254 0.900", "O 2.925 2.651 0.567", "H 3.253 -0.311 -0.172", "H -0.740 -2.843 0.379", "H 0.148 -1.055 -2.272", "H -1.282 1.558 -0.991", "H -2.204 -0.214 1.666", "H 1.592 1.945 1.418", "H 2.592 3.226 -0.139", "H -2.036 -0.072 -1.847", "H -3.122 0.987 -2.224", "H -2.739 -1.383 0.142", "H -3.432 -2.118 1.334", "H 3.347 1.900 0.101", "H 2.459 -1.327 1.302"], "intermediate 1": ["O 2.173 -1.132 0.319", "Si 0.452 -1.176 -0.198", "O 0.246 -2.656 0.559", "O 0.987 -1.094 -1.782", "Si -0.263 0.772 0.905", "O -0.706 1.923 -0.205", "O -1.484 0.448 1.972", "O 0.856 1.493 1.874", "F -1.298 -1.337 -0.867", "F 3.770 0.353 -0.585", "O -2.173 0.816 -2.268", "O -3.358 -1.257 0.876", "O 2.978 2.631 0.607", "H 3.036 -0.328 -0.176", "H -0.656 -3.004 0.501", "H 0.274 -1.074 -2.435", "H -1.256 1.625 -0.969", "H -2.205 -0.154 1.668", "H 1.628 1.925 1.426", "H 2.670 3.258 -0.065", "H -1.999 -0.072 -1.889", "H -3.129 0.947 -2.173", "H -2.712 -1.463 0.167", "H -3.475 -2.087 1.363", "H 3.323 1.861 0.100", "H 2.322 -1.220 1.272"], "saddle 2": ["O -0.165 0.446 -3.380", "Si -0.640 -0.443 -2.072", "O 0.385 -1.551 -1.451", "O -1.806 0.155 -1.063", "Si 0.902 1.730 -0.475", "O 2.313 1.509 0.442", "O -0.381 1.683 0.729", "O 1.083 3.422 -0.662", "F -1.616 -1.476 -2.894", "F 1.119 -1.813 2.575", "O -0.789 -0.441 2.330", "O -2.678 -1.667 0.841", "O 2.447 -1.272 0.326", "H 3.185 -1.876 0.157", "H 1.133 -1.324 -0.850", "H -1.504 0.807 -0.391", "H 2.555 0.560 0.473", "H -0.495 2.476 1.281", "H 0.435 3.825 -1.258", "H -3.590 -1.502 1.123", "H -1.510 -0.936 1.855", "H -0.590 0.348 1.752", "H 0.243 -1.185 2.454", "H -2.527 -1.061 0.080", "H 2.043 -1.563 1.179", "H 0.449 1.146 -3.101"], "intermediate 2": ["O -1.604 0.474 -1.938", "Si -1.627 -1.111 -1.587", "O -0.136 -1.737 -1.403", "O -2.554 -1.544 -0.332", "Si 0.003 1.909 0.486", "O 1.473 0.918 0.814", "O -0.742 1.647 2.017", "O 0.765 3.418 0.625", "F -2.340 -1.799 -2.860", "F 3.105 0.877 -0.873", "O -1.742 -0.871 2.139", "O 1.925 -0.680 -2.658", "O 0.800 -1.653 1.249", "H -0.050 -1.545 1.727", "H 0.634 -1.326 -1.904", "H -2.287 -1.290 0.593", "H 1.268 -0.038 1.028", "H -0.199 1.803 2.810", "H 1.379 3.546 1.368", "H 2.390 -0.069 -2.030", "H -2.329 -1.029 2.893", "H -1.467 0.083 2.184", "H 2.310 0.907 -0.032", "H 1.644 -0.118 -3.397", "H 0.521 -1.831 0.324", "H -1.139 1.058 -1.245"], "saddle 3": ["O -1.806 0.002 -1.352", "Si -1.360 -1.529 -1.212", "O -0.083 -1.980 -2.115", "O -1.046 -1.990 0.332", "Si -0.205 1.747 0.553", "O 1.413 1.128 0.697", "O -0.788 1.504 2.136", "O 0.268 3.369 0.468", "F -2.579 -2.473 -1.726", "F 2.858 1.343 -1.184", "O -2.311 -0.759 2.328", "O 1.550 -0.095 -3.105", "O 1.455 -1.482 1.345", "H 0.595 -1.776 0.958", "H 0.519 -1.267 -2.464", "H -1.576 -1.577 1.073", "H 1.464 0.167 0.964", "H -0.233 1.782 2.883", "H -0.391 3.966 0.083", "H 2.024 0.439 -2.429", "H -2.163 -1.211 3.173", "H -1.769 0.068 2.373", "H 2.232 1.264 -0.343", "H 1.037 0.549 -3.616", "H 2.135 -1.957 0.843", "H -1.239 0.768 -0.662"], "the products' complex": ["O 1.021 0.972 1.515", "Si 0.131 -0.118 2.322", "O -1.384 -0.243 1.749", "O 0.825 -1.588 2.418", "Si -0.503 -2.131 -1.094", "O 0.949 -2.043 -0.330", "O -1.689 -2.434 -0.001", "O -0.836 -0.720 -1.866", "F 2.366 0.068 -0.387", "F 0.044 0.389 3.845", "O -2.129 1.229 -0.279", "O 1.171 0.877 -2.547", "O -0.128 3.088 0.120", "H 1.611 0.640 0.749", "H -1.710 0.396 1.036", "H -0.524 -3.276 -2.019", "H 1.557 -1.245 -0.438", "H -1.759 -1.781 0.731", "H -0.089 -0.147 -2.210", "H -1.490 1.980 -0.236", "H -1.750 0.610 -0.941", "H 0.946 -2.019 1.542", "H 1.678 0.599 -3.324", "H 1.733 0.637 -1.760", "H -0.366 3.825 0.703", "H 0.325 2.436 0.702"]}, "run_times": ["search by a learned potential (OrbMol-v2) plus a model of solvation (26 atoms): 488 s on 32 vCPUs (AMD EPYC).", "convergence of saddles, with the descents to their ends, by B3LYP-D4 in C-PCM water, in PySCF, 3 runs (26 atoms): 678 to 867 s each on 8 vCPUs (AMD EPYC, Intel Xeon).", "relaxation of the lowest candidates by B3LYP-D4 in C-PCM water, in PySCF, 6 runs (26 atoms): 49 to 519 s each on 8 vCPUs (AMD EPYC, Intel Xeon).", "vibrations by B3LYP-D4 in C-PCM water, in PySCF, 8 runs (14 to 26 atoms): 167 to 1,260 s each on 16 vCPUs (AMD EPYC).", "def2-TZVPD single points in PySCF, in four functionals in SMD water, and in ωB97M-V also in C-PCM and a vacuum, 8 runs (26 atoms): 605 to 732 s each on 8 vCPUs (AMD EPYC, Intel Xeon).", "search by a learned potential (OrbMol-v2) plus a model of solvation, 2 runs (12 to 14 atoms): 84 to 333 s each on 16 vCPUs (AMD EPYC).", "relaxation of the lowest candidates by B3LYP-D4 in C-PCM water, in PySCF, 5 runs (2 to 14 atoms): 12 to 353 s each on 4 vCPUs (AMD EPYC).", "vibrations by B3LYP-D4 in C-PCM water, in PySCF, 4 runs (2 to 12 atoms): 7 to 189 s each on 4 vCPUs (AMD EPYC).", "search by a learned potential (OrbMol-v2) plus a model of solvation, 3 runs (2 to 8 atoms): 11 to 155 s each on 4 vCPUs (AMD EPYC).", "def2-TZVPD single points in PySCF, in four functionals in SMD water, and in ωB97M-V also in C-PCM and a vacuum, 5 runs (2 to 14 atoms): 11 to 232 s each on 4 vCPUs (AMD EPYC, Intel Xeon)."]}